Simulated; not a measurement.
{"formula": "YSi2", "space_group": "P6/mmm", "property": "a calculation that gave no result", "of": {"calculation": "a search for hops in a learned potential", "settings": {"ion": "Si", "by": "interstitial"}}, "method": {"name": "a search for hops in a learned potential, for the crystal as relaxed in r²SCAN", "program": "UPET 0.3.1, and the DFT code"}, "notes": ["The remaining notes are on the crystal's structure and ground state.", "A real form can lie above another if it is made at high pressure or temperature. DFT can also misrank two forms, as r²SCAN puts rutile above anatase, and hcp Co above bcc."], "structure": {"cell": {"a": 4.066, "c": 4.002}, "sites": [["Y", "1a", 0, 0, 0], ["Si", "2d", "1/3", "2/3", 0.5]], "relaxed_in": "r²SCAN", "starting_structure": "a calculated one from the Materials Project"}, "ground_state": {"method": "r²SCAN", "program": "dft", "energy_above_hull_meV_per_atom": 96, "magnetic_order": "none"}, "notes_on_the_results": {"notes": ["No barrier is given for interstitial Si, since the search in the learned potential failed to reach the saddle of a hop that may decide the barrier, and a second search, in PET-OMat, gave no sound path either. So DFT had no sound path to calculate. The search ran in the learned potential PET-MAD, in a supercell of 54 atoms that repeats every 10.7 Å, with the crystal's lattice held. The interstitial and its saddles were then relaxed again in a cell of 324 atoms (17.5 Å), whose energies are given. The interstitial is at (0.00, 0.50, 0.00), with 4 Si at 2.42 Å and 2 Y at 2.63 Å. Energies are counted from the interstitial's lowest form. The lowest hops are one of 2.03 Å along a, with its saddle at 0.38 eV; one in which 2 atoms move together, by 2.33 and 2.31 Å, at 0.50 eV. Of 7 candidate hops, 6 were followed to a saddle, and 4 of those proved to be several hops in a row. As the potential relaxes them, without DFT, the hops that it followed to a saddle cross the crystal in the ab plane at 0.38 eV, which is at best an upper limit. That figure doesn't count as a value. Halfway along, and roughly relaxed by the potential in the smaller cell, one hop whose saddle wasn't reached lies at 0.25 eV. The search broke down there, so that is no result. Its band had its highest image at 14.21 eV when given up, which is no result either. The search was then repeated with PET-OMat as the potential. As the potential relaxes them, without DFT, the hops that it followed to a saddle cross the crystal in the ab plane at 0.38 eV, which is at best an upper limit. That figure doesn't count as a value. As the potential relaxes it, a form of the interstitial has equivalent places 0.7 Å apart, which the search counts as one. No saddle was sought for the step between them, so if the path needs that step, the barrier may be higher. Halfway along, and roughly relaxed by the potential in the smaller cell, one hop whose saddle wasn't reached lies at 0.24 eV. The search broke down there, so that is no result. Its band had its highest image at 15.32 eV when given up, which is no result either. Every barrier, place, length and energy here, but the perfect crystal's, comes from structures that the learned potential relaxed and DFT didn't. Fixed settings of the search for hops, unless a run says otherwise: BFGS relaxes the defect's forms to 0.015 eV/Å or for 150 steps, whichever comes first. A band starts with 5 to 9 images between its ends, and has springs of 1 eV/Å² and the improved tangent. FIRE moves it to 0.3 eV/Å or for 25 steps, and then, with its top image climbing and looser limits for the others, to 0.04 eV/Å or for 80 steps. A band that passes a resting place is split there. A top image that hasn't settled is then moved on its own, by BFGS. A hop is given up if its ends relax to other places, if over 0.12 eV/Å is left on its top image, or if an atom jumps over 2.2 Å between images. In a larger cell BFGS relaxes each form and saddle to 0.01 eV/Å or for 110 steps, with a saddle kept from moving along its band. Any band still running 120 minutes into the search is stopped, and so is any relaxation at 180 minutes. Within one search, any second potential only recalculates the energies, with no atom moved, and its figures aren't given here.", "The remaining notes are on the crystal's structure and ground state.", "Another structure of this formula, one from the Materials Project in space group I4_1/amd, lies 17 meV per atom below the crystal."]}, "run_times": {"this_calculation": ["The learned potential PET-MAD, relaxations and nudged elastic bands for an interstitial's hops (55 atoms, at least 6 paths, minima and saddles relaxed again with 325 atoms): 17 min on 16 vCPUs (AMD EPYC).", "The learned potential PET-OMat, relaxations and nudged elastic bands for an interstitial's hops (55 atoms, at least 6 paths, minima and saddles relaxed again with 325 atoms): 7.3 min on 16 vCPUs (AMD EPYC).", "Together these used 6.4 vCPU-hours."]}}